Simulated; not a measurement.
{"formula": "LiPdIrF6", "space_group": "P-31c", "property": "relaxed structure and formation energy", "method": {"name": "r²SCAN", "program": "our DFT code", "known_error": "On oxides and halides in our tests, it missed measured formation enthalpies by 0.07 eV per atom and volumes by 1% on average. Its competing phases and elements may have used any of our builds. Put on one zero, their energies agreed within 0.13 meV per atom in nine of ten, but about one magnetic run in fifty ended in another state."}, "notes": ["A learned potential took the relaxation's first steps, and DFT finished it. No distortion of lower symmetry was looked for, except any that an order of spins or orbitals brings, so the crystal may be unstable against one.", "The values with spin–orbit coupling rest on a further run, with no atom moved and the spins started along c. All the others leave it out. In our tests on six compounds, our DFT code and VASP differed by 0.01 eV per atom on average in the coupling's effect on the formation energy.", "The hull is built from a list of measured and predicted phases of these elements, in the same method. Most of those were relaxed by a learned potential and then loosely by DFT, which in a few left the potential's cell as it was.", "In our tests the cohesive energies of 22 transition metals missed by 0.4 eV per atom on average, and a compound carries its elements' errors in proportion.", "The formation energy is relative to bcc Li, fcc Pd (ferromagnetic in r²SCAN, unlike the real metal; the moments lower that metal by about 10 meV per Pd atom), fcc Ir and F₂ molecules.", "Our list of phases has no other structure of this formula, so none was compared.", "With spin–orbit coupling a gap in r²SCAN is usually too narrow, so it needn't be nearer the real one than the gap without.", "r²SCAN can choose the wrong magnetic order, or give one to a crystal that really has none."], "caution": "Some of these results are doubtful; see the notes after them.", "structure": {"cell": {"a": 5.178, "c": 9.323}, "sites": [["Li", "2c", "1/3", "2/3", 0.25], ["Pd", "2b", 0, 0, 0], ["Ir", "2d", "2/3", "1/3", 0.25], ["F", "12i", -0.0002, 0.3491, 0.6346]], "relaxed_in": "r²SCAN", "before_relaxation": {"source": "a calculated one from the Alexandria database", "space_group": "P-31c", "cell": {"a": 5.273, "c": 9.603}, "sites": [["Li", "2c", "1/3", "2/3", 0.25], ["Pd", "2b", 0, 0, 0], ["Ir", "2d", "2/3", "1/3", 0.25], ["F", "12i", 0.0059, 0.3546, 0.6361]]}}, "values": {"formation_energy_eV_per_atom": -1.89, "energy_above_hull_meV_per_atom": 16, "cohesive_energy_eV_per_atom": 3.9, "band_gap_eV": 1.16, "gap_is_direct": false, "least_direct_gap_eV": 1.2, "density_g_per_cm3": 6.44, "volume_Å3_per_atom": 12.03, "magnetic_order": "antiferromagnetic", "kind_of_order_is_decided_in_this_method": true, "net_moment_μB_per_formula_unit": 0.0, "formation_energy_with_spin_orbit_eV_per_atom": -1.902, "band_gap_with_spin_orbit_eV": 0.79, "dimensions_of_bonding": 3, "is_polar": false, "nearest_neighbours_Å": {"Ir–F": 2.0, "Li–F": 2.0, "Pd–F": 2.2}, "neighbours": {"Li": "6 F at 2.00 Å [LiF₆ octahedron, angles 83 to 94°]", "Pd": "6 F at 2.20 Å [PdF₆ octahedron]", "Ir": "6 F at 2.00 Å [IrF₆ octahedron, angles 83 to 94°]", "F": "1 Li at 2.00 Å, 1 Ir at 2.00 Å and 1 Pd at 2.20 Å"}, "shortest_distances_of_other_pairs_Å": {"Li–Ir": 2.99, "Li–Pd": 3.79, "Pd–Ir": 3.79}, "lowest_mixture_of_other_formulas": [{"formula": "Li2IrF6", "space_group": "P4_2/mnm", "share_of_atoms": 0.5, "formation_energy_eV_per_atom": -2.399, "structure_is_by_analogy": true}, {"formula": "PdF2", "space_group": "Pa-3", "share_of_atoms": 0.25, "formation_energy_eV_per_atom": -1.412, "structure_is_from": "the Materials Project"}, {"formula": "PdIrF6", "space_group": "R-3", "share_of_atoms": 0.222, "formation_energy_eV_per_atom": -1.586, "structure_is_from": "OQMD"}, {"formula": "Ir", "share_of_atoms": 0.028}], "energy_above_that_mixture_meV_per_atom": 16}, "notes_on_the_results": {"notes": ["Through its 6 F, Li shares edges with 3 Ir, and corners with 6 Pd. Through its 6 F, Pd shares corners with 6 Li and 6 Ir. Through its 6 F, Ir shares edges with 3 Li, and corners with 6 Pd.", "The PdF₂ in the mixture lies 2 meV per atom below its usual form, which is in space group P4_2/mnm (COD 2310524).", "The band gap is indirect, from A to M. The least direct gap lies at L.", "Without a U, the gap in r²SCAN of a compound with moments on an open d shell can be several times too narrow."]}, "run_times": {"relaxation_and_ground_state": ["The learned potential PET-MAD, first guess at the structure, which DFT may not use (18 atoms): 9 s on 4 vCPUs (AMD EPYC).", "Our DFT code, r²SCAN single point, 3 runs (18 atoms): from 10 s (144 k-points, light settings) to 19 s (144 k-points, spin-polarised, light settings) on 4 vCPUs (Intel Xeon), summing to 41 s.", "Our DFT code, r²SCAN single point, 10 runs (spin-polarised): from 7 s (18 atoms, 144 k-points, light settings) to 74 s (72 atoms, 48 k-points, light settings) on 16 vCPUs, summing to 3.7 min.", "Our DFT code, r²SCAN relaxation (18 atoms, 108 k-points, spin-polarised, 6 steps): 11 s on 16 vCPUs (Intel Xeon).", "Our DFT code, r²SCAN single point with band energies, 2 runs (18 atoms, 196 k-points, spin-polarised): 14 s (bands at 57 k-points) and 21 s (bands at 73 k-points) on 16 vCPUs (Intel Xeon).", "Our DFT code, r²SCAN single point with band energies (18 atoms, 48 k-points, bands at 10 k-points, spin-polarised): 16 s on 4 vCPUs (Intel Xeon).", "Our DFT code, r²SCAN+SOC single point with band energies, 2 runs (18 atoms, 48 k-points): 14 s (with a search for the band edges over many further k-points) and 19 s (bands at 10 k-points) on 16 vCPUs (Intel Xeon).", "Together these used 85 vCPU-minutes."]}}